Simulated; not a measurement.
{"formula": "SrNb4O6", "space_group": "P4/mmm", "property": "Raman spectrum", "method": {"name": "harmonic modes at Γ, from force constants by perturbation theory in r²SCAN", "program": "The DFT code, with our own scripts for the modes and their symmetries", "known_error": "In our tests on 8 metals, half of 23 measured Raman lines were met within 2.1%, but three were 13 to 15% off."}, "notes": ["Only a few kinds of bond are examined in naming a mode's motion, so it may also stretch others.", "The lines' areas aren't calculated.", "The k-points can move a metal's low modes far: in our tests a denser mesh raised one by half in one metal, and made a large imaginary one real in another."], "caution": "Some of these results are doubtful; see the notes after them.", "structure": {"cell": {"a": 4.172, "c": 16.238}, "sites": [["Sr", "2g", 0, 0, 0.125], ["Nb", "1c", 0.5, 0.5, 0], ["Nb", "1d", 0.5, 0.5, 0.5], ["Nb", "2h", 0.5, 0.5, 0.2485], ["Nb", "4i", 0, 0.5, 0.3685], ["O", "2e", 0, 0.5, 0.5], ["O", "2f", 0, 0.5, 0], ["O", "2g", 0, 0, 0.3738], ["O", "2h", 0.5, 0.5, 0.119], ["O", "4i", 0, 0.5, 0.2378]], "relaxed_in": "r²SCAN", "starting_structure": "a calculated one from the Materials Project"}, "values": {"lines_allowed_by_symmetry": 16, "strongest_line_cm-1": null, "strongest_line_percent_of_area": null, "strongest_line_efficiency_1e-9_per_cm_per_sr": null, "total_efficiency_1e-9_per_cm_per_sr": null, "lines": [{"frequency_cm-1": 60, "symmetry": "Eg", "kinetic_energy_and_motion": "Sr 81%, Nb 16%"}, {"frequency_cm-1": 89, "symmetry": "Eg", "kinetic_energy_and_motion": "Nb 68%, Sr 18%"}, {"frequency_cm-1": 113, "symmetry": "A1g", "kinetic_energy_and_motion": "Sr 94%"}, {"frequency_cm-1": 166, "symmetry": "A1g", "kinetic_energy_and_motion": "Nb 78%, O 16%"}, {"frequency_cm-1": 174, "symmetry": "Eg", "kinetic_energy_and_motion": "Nb 84%, O 16%"}, {"frequency_cm-1": 198, "symmetry": "Eg", "kinetic_energy_and_motion": "Nb 92%"}, {"frequency_cm-1": 216, "symmetry": "B1g", "kinetic_energy_and_motion": "Nb 95%"}, {"frequency_cm-1": 272, "symmetry": "Eg", "kinetic_energy_and_motion": "O 91%"}, {"frequency_cm-1": 273, "symmetry": "A1g", "kinetic_energy_and_motion": "Nb 99%"}, {"frequency_cm-1": 304, "symmetry": "A1g", "kinetic_energy_and_motion": "O 95%"}, {"frequency_cm-1": 313, "symmetry": "Eg", "kinetic_energy_and_motion": "O 82%, Nb 17%"}, {"frequency_cm-1": 445, "symmetry": "B1g", "kinetic_energy_and_motion": "O 95%; stretches Nb–O"}, {"frequency_cm-1": 492, "symmetry": "A1g", "kinetic_energy_and_motion": "O 88%; stretches Nb–O"}, {"frequency_cm-1": 526, "symmetry": "Eg", "kinetic_energy_and_motion": "O 93%; stretches Nb–O"}, {"frequency_cm-1": 537, "symmetry": "Eg", "kinetic_energy_and_motion": "O 92%; stretches Nb–O"}, {"frequency_cm-1": 720, "symmetry": "A1g", "kinetic_energy_and_motion": "O 100%; stretches Nb–O"}], "optical_modes_by_where_symmetry_allows_them": {"Raman": "6A1g + 2B1g + 8Eg", "infrared": "9A2u + 13Eu", "neither Raman nor infrared": "4B2u"}}, "ground_state": {"method": "r²SCAN", "program": "dft", "energy_above_hull_meV_per_atom": 12, "magnetic_order": "none"}, "notes_on_the_results": {"notes": ["In r²SCAN the crystal has no gap, so any laser would be in resonance.", "In its harmonic spectrum, by frozen waves, a mode at Γ or on the zone's boundary is too soft, beside the calculation's noise, to be sure of its frequency or that it's real.", "The remaining notes are on the crystal's structure and ground state.", "Another structure of this formula, in space group P4/mmm too but with its atoms arranged differently, lies 7 meV per atom below the crystal."]}, "run_times": {"this_property": ["r²SCAN DFPT Γ-point phonons with their ground state (22 atoms, 288 k-points): 48 min on 16 vCPUs (AMD EPYC)."]}}